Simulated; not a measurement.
{"formula": "SrInIrO6", "space_group": "P-31c", "property": "plasma frequency and Fermi velocity", "method": {"name": "r²SCAN", "program": "The DFT code and BoltzTraP2 26.3.1", "known_error": "In our tests on 28 metals, its plasma frequencies missed the measured ones by 13% in the median and were mostly too high, most of all in the magnets Fe and FeSn, at 1.7 and 2.6 times the measured."}, "notes": ["BoltzTraP2 interpolated the bands from 621 irreducible k-points. The sums over the Fermi surface are at 300 K, without spin–orbit coupling. The plasma frequency is Drude's, unscreened. All electrons are taken to have one mean free path λ, which isn't calculated. Correlations that make electrons heavier are left out.", "These are the figures of the magnetic order that is given, and can change much with that order.", "The remaining notes are on the crystal's structure and ground state.", "Without a U, r²SCAN can turn an insulating oxide or halide with moments into a metal.", "The magnetic orders were compared without spin–orbit coupling, which is strong on Ir, and can change which is lowest.", "r²SCAN can give a metal moments that are too large, or that the real one lacks, and can choose the wrong order."], "structure": {"cell": {"a": 5.431, "c": 10.345}, "sites": [["Sr", "2b", 0, 0, 0], ["In", "2c", "1/3", "2/3", 0.25], ["Ir", "2d", "2/3", "1/3", 0.25], ["O", "12i", 0.0357, 0.3909, 0.6454]], "relaxed_in": "r²SCAN", "starting_structure": "a calculated one from the Alexandria database"}, "values": {"plasma_frequency_eV": 1.24, "rms_fermi_velocity_1e5_m_per_s": 1.32, "resistivity_times_mean_free_path_1e-16_ohm_m2": 46.3, "lowest_plasma_frequency_eV": 0.82, "highest_plasma_frequency_eV": 1.4, "resistivity_times_mean_free_path_along_best_axis_1e-16_ohm_m2": 37.9, "resistivity_times_mean_free_path_along_worst_axis_1e-16_ohm_m2": 82.9, "spin_polarisation_of_current_percent": 98}, "ground_state": {"method": "r²SCAN", "program": "dft", "energy_above_hull_meV_per_atom": 111, "magnetic_order": "ferromagnetic"}, "notes_on_the_results": {"notes": ["The plasma frequency is 1.40 eV in the ab plane and 0.82 along c, with a root mean square of 1.24.", "The resistivity times λ is 37.9 × 10⁻¹⁶ Ω m² in the ab plane and 82.9 along c, with a harmonic mean of 46.3.", "The mean plasma frequency is 1.23 eV for the majority spin and 0.13 eV for the minority spin, which add in squares. In these sums the two spins have 0.49 and 0.00 states per eV and atom. With one relaxation time, the current's spin polarisation is 98%, in favour of the majority spin."]}, "run_times": {"this_property": ["r²SCAN single point with band energies, 5 runs (18 atoms, 384 k-points, spin-polarised): from 39 s (bands at 95 k-points) to 91 s (bands at 320 k-points) on 16 vCPUs (AMD EPYC), summing to 5.5 min.", "BoltzTraP2, band interpolation and Boltzmann transport, 3 runs (18 atoms, 8 bands): from 3 s (222 irreducible k-points) to 5 s (621 irreducible k-points) on 4 vCPUs (AMD EPYC), summing to 12 s.", "Together these used 89 vCPU-minutes."]}}